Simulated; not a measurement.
{"formula": "Pb2Ga2S5", "space_group": "Pbca", "property": "relaxed structure and formation energy", "method": {"name": "r²SCAN", "program": "dft", "known_error": "On compounds other than oxides and halides in our tests, it missed measured formation enthalpies by 0.06 eV per atom and volumes by 1.6% on average. Its competing phases and elements may have used any of our builds. Put on one zero, their energies agreed within 0.13 meV per atom in nine of ten, but about one magnetic run in fifty ended in another state."}, "notes": ["A learned potential took the relaxation's first steps, and DFT finished it. No distortion of lower symmetry was looked for, except any that an order of spins or orbitals brings, so the crystal may be unstable against one.", "The values with spin–orbit coupling rest on a further run, with no atom moved. All the others leave it out. In our tests on four compounds of Pb, formation energies lay 0.12 eV per atom below measured enthalpies on average without the coupling, and 0.03 below with it.", "The hull is built from a list of measured and predicted phases of these elements, in the same method. Most of those were relaxed by a learned potential and then loosely by DFT, which in a few left the potential's cell as it was.", "Without spin–orbit coupling, which lowers free atoms of Tl, Pb, Bi and Po, the cohesive energy is too high.", "A label such as Pb1 counts that element's sites, in the structure's order.", "The formation energy is relative to fcc Pb, α-Ga and orthorhombic S₈.", "Our list of phases has no other structure of this formula, so none was compared.", "The gap in r²SCAN is typically 20 to 30% too narrow, by our tests.", "With spin–orbit coupling a gap in r²SCAN is usually too narrow, so it needn't be nearer the real one than the gap without."], "caution": "Some of these results are doubtful; see the notes after them.", "structure": {"cell": {"a": 11.195, "b": 12.542, "c": 12.097}, "sites": [["Pb", "8c", 0.0112, 0.2099, 0.0088], ["Pb", "8c", 0.2359, 0.6919, 0.7484], ["Ga", "8c", 0.0648, 0.5421, 0.2011], ["Ga", "8c", 0.2332, 0.0272, 0.4593], ["S", "8c", 0.0092, 0.7135, 0.2114], ["S", "8c", 0.0742, 0.5655, 0.8851], ["S", "8c", 0.092, 0.0288, 0.8764], ["S", "8c", 0.2446, 0.032, 0.1357], ["S", "8c", 0.245, 0.2059, 0.4696]], "relaxed_in": "r²SCAN", "before_relaxation": {"source": "a calculated one from the Materials Project", "space_group": "Pbca", "cell": {"a": 11.215, "b": 12.575, "c": 12.125}, "sites": [["Pb", "8c", 0.0098, 0.2068, 0.0172], ["Pb", "8c", 0.2358, 0.6935, 0.745], ["Ga", "8c", 0.0643, 0.5432, 0.1992], ["Ga", "8c", 0.2352, 0.0253, 0.4599], ["S", "8c", 0.0068, 0.7148, 0.2104], ["S", "8c", 0.074, 0.5676, 0.8866], ["S", "8c", 0.0887, 0.0283, 0.8762], ["S", "8c", 0.2422, 0.0353, 0.1372], ["S", "8c", 0.2462, 0.2051, 0.4706]]}}, "values": {"formation_energy_eV_per_atom": -0.783, "energy_above_hull_meV_per_atom": 1, "cohesive_energy_eV_per_atom": 3.68, "band_gap_eV": 2.27, "gap_is_direct": false, "least_direct_gap_eV": 2.35, "density_g_per_cm3": 5.59, "volume_Å3_per_atom": 23.59, "magnetic_order": "none", "formation_energy_with_spin_orbit_eV_per_atom": -0.726, "band_gap_with_spin_orbit_eV": 1.72, "least_direct_gap_with_spin_orbit_eV": 1.72, "dimensions_of_bonding": 3, "is_polar": false, "nearest_neighbours_Å": {"Ga–S": 2.24, "Pb–S": 2.84}, "neighbours": {"Pb1": "6 S at 2.84 to 3.39 Å [1 more S at 3.50 Å]", "Pb2": "7 S at 2.84 to 3.38 Å [1 more S at 3.73 Å]", "Ga1 and Ga2": "4 S at 2.24 to 2.32 Å [GaS₄ tetrahedron, angles 100 to 125°]", "S1": "1 Ga at 2.24 Å and 4 Pb (2 at 2.84, 1 at 3.32 and 1 at 3.39 Å)", "S2 and S3": "2 Ga at 2.31 to 2.32 Å (113 to 114° apart) and 2 Pb at 2.92 to 3.24 Å", "S4": "2 Ga at 2.27 and 2.28 Å (104° apart) and 1 Pb at 3.12 Å", "S5": "1 Ga at 2.25 Å and 4 Pb (3 at 2.86 to 2.99 and 1 at 3.38 Å)"}, "shortest_distances_of_other_pairs_Å": {"Ga–Ga": 3.59, "Pb–Ga": 3.73}, "lowest_mixture_of_other_formulas": [{"formula": "PbGa2S4", "space_group": "Fddd", "share_of_atoms": 0.778, "formation_energy_eV_per_atom": -0.817, "structure_is_from": "the Materials Project"}, {"formula": "PbS", "space_group": "Fm-3m", "share_of_atoms": 0.222, "formation_energy_eV_per_atom": -0.666, "structure_is_from": "the Materials Project"}], "energy_above_that_mixture_meV_per_atom": 1}, "measured": ["Measured: density 5.85 g/cm³ (orthorhombic, calculated from lattice parameters, X-ray diffraction)."], "notes_on_the_results": {"notes": ["Through its 6 S, Pb1 shares faces with 2 Pb, edges with 2 Pb, and corners with 4 Pb (Pb–S–Pb 153 to 159°) and 8 Ga. Through its 7 S, Pb2 shares faces with 2 Pb, edges with 2 Pb and 3 Ga, and corners with 4 Pb and 4 Ga. Through its 4 S, Ga1 shares an edge with 1 Pb, and corners with 7 Pb and 3 Ga (Ga–S–Ga 104 to 114°). Through its 4 S, Ga2 shares edges with 2 Pb, and corners with 5 Pb and 3 Ga (Ga–S–Ga 104 to 114°).", "The relaxed crystal is itself among the listed phases, one from the Materials Project, and the Materials Project or the COD lists a sample in its space group.", "No moments survive from a start with parallel spins.", "The band gap is indirect, from Γ to a point near k = (0, 0.33, 0). At their nearest, the two edges' k-points lie 0.17 Å⁻¹ apart. The least direct gap lies at Γ. Here k is in the reciprocal axes of the conventional cell.", "Its band edges weren't searched for again with spin–orbit coupling, so its gap with that may be too wide."]}, "run_times": {"relaxation_and_ground_state": ["The learned potential PET-MAD, first guess at the structure, which DFT may not use (72 atoms): 17 s on 4 vCPUs (AMD EPYC).", "r²SCAN single point, 2 runs (72 atoms): 36 s (8 k-points, spin-polarised) and 47 s (36 k-points) on 16 vCPUs (Intel Xeon).", "r²SCAN single point (72 atoms, 4 k-points): 61 s on 4 vCPUs (Intel Xeon).", "r²SCAN relaxation (72 atoms, 8 k-points, 7 steps): 48 s on 16 vCPUs (Intel Xeon).", "r²SCAN single point with band energies, 3 runs (72 atoms, 8 k-points): from 31 s (bands at 6 k-points) to 48 s (bands at 34 k-points) on 16 vCPUs, summing to 2.0 min.", "r²SCAN+SOC single point with band energies (72 atoms, 4 k-points, bands at 13 k-points): 1.8 min on 16 vCPUs (AMD EPYC).", "Together these used 1.7 vCPU-hours."]}}